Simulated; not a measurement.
{"material": "amorphous In₃₈Al₂₉Sn₁₇Ga₁₆ oxide", "nominal_atomic_percent": {"Al": 11.22, "Ga": 6.19, "In": 14.7, "O": 61.32, "Sn": 6.58}, "how_its_cells_were_made": "The learned potential PET-MAD-S 1.6 cooled 6 melts of about 100 atoms (starting temperature 3200 to 3800 K) at 70 to 83 K/ps, with its pressure corrected to DFT's, to 45% of their starting temperature, and then to 300 K in a few ps. VASP, in r²SCAN+rVV10 without spin, then relaxed each glass's atoms and volume at 0 K. Springs kept the hot anions from pairing. So fast a quench leaves more disorder than a real glass has, and the composition may really crystallise or unmix.", "cell": "Number 5 of 6. One cell's values scatter about the glass's.", "atoms_in_the_cell": {"Al": 11, "Ga": 7, "In": 14, "O": 62, "Sn": 7}, "structure": {"method": "A learned potential's quench, last relaxed in r²SCAN+rVV10 by our DFT code.", "cubic_cell_side_angstrom": 10.756, "positions_angstrom": {"Al": [[1.33, 2.02, 0.26], [4.37, 9.16, 8.91], [10.16, 3.34, 9.01], [1.5, 8.79, 8.42], [10.73, 10.2, 3.6], [2.69, 3.73, 9.55], [2.86, 0.45, 2.53], [9.11, 1.93, 4.85], [5.13, 6.22, 3.33], [2.07, 5.51, 4.29], [8.12, 6.73, 5.28]], "Ga": [[0.08, 8.25, 5.93], [4.69, 5.83, 0.32], [5.4, 2.99, 9.45], [1.27, 6.58, 10.42], [5.07, 9.3, 3.21], [8.49, 10.07, 5.82], [9.83, 6.4, 8.14]], "In": [[2.7, 6.27, 7.54], [3.13, 9.68, 5.5], [8.66, 2.49, 1.06], [10.32, 7.06, 2.59], [0.25, 0.81, 7.5], [2.73, 7.94, 1.91], [4.18, 3.24, 1.94], [4.87, 4.16, 5.6], [7.7, 8.94, 9.23], [6.12, 8.48, 6.43], [7.44, 2.12, 7.55], [6.12, 1.13, 4.0], [8.06, 9.55, 1.63], [10.41, 4.58, 5.7]], "O": [[10.43, 1.48, 0.5], [3.06, 9.51, 3.25], [7.9, 8.45, 5.1], [4.35, 4.59, 9.74], [0.45, 7.43, 8.81], [6.4, 6.15, 10.45], [3.83, 5.48, 4.3], [1.94, 0.5, 0.98], [8.45, 3.63, 5.51], [10.16, 4.64, 7.81], [9.22, 9.62, 10.37], [1.09, 4.03, 4.13], [6.8, 3.97, 8.59], [2.5, 3.29, 0.55], [6.31, 1.31, 9.15], [7.14, 6.52, 6.76], [8.42, 6.79, 9.22], [9.47, 0.21, 4.44], [1.76, 8.55, 6.64], [4.63, 5.63, 7.14], [4.39, 0.59, 5.07], [3.02, 8.01, 8.79], [1.23, 8.4, 0.52], [1.03, 10.34, 9.07], [7.67, 1.11, 5.66], [4.18, 10.23, 10.21], [3.04, 2.15, 3.16], [9.41, 1.93, 8.23], [4.98, 5.11, 1.97], [4.74, 8.4, 4.95], [4.69, 0.31, 2.16], [10.14, 9.78, 2.04], [5.93, 3.2, 3.8], [9.14, 3.94, 10.31], [3.08, 3.09, 6.0], [3.69, 2.42, 8.72], [4.86, 7.67, 2.35], [1.34, 0.51, 3.7], [1.47, 5.91, 5.91], [1.06, 2.68, 9.32], [6.76, 9.98, 3.38], [7.41, 9.84, 7.39], [9.71, 6.87, 6.37], [7.45, 0.88, 1.3], [8.85, 2.59, 3.21], [10.11, 9.77, 6.77], [4.27, 10.12, 7.4], [6.63, 5.9, 4.24], [0.12, 8.53, 4.15], [1.57, 6.59, 3.02], [10.53, 6.03, 0.67], [6.57, 9.33, 0.18], [5.72, 7.99, 8.51], [7.83, 4.46, 1.67], [8.44, 7.38, 1.71], [3.02, 6.54, 0.44], [2.07, 0.71, 6.39], [5.6, 2.53, 6.64], [10.69, 2.26, 5.74], [5.37, 2.46, 0.49], [9.24, 5.78, 4.12], [1.84, 5.24, 9.12]], "Sn": [[1.77, 2.21, 4.76], [8.46, 5.83, 0.33], [5.7, 0.44, 0.27], [7.76, 4.27, 3.65], [6.24, 5.89, 8.42], [0.24, 10.17, 0.24], [3.98, 1.4, 7.0]]}}, "density": {"method": "The volume that VASP's r²SCAN+rVV10 gave after the learned potential's quench.", "known_error": "It was 4% from the measured density (root mean square) in 45 oxide glasses and dense films.", "g_per_cm3": 5.62}, "thermal_conductivity": {"method": "Calculated by the harmonic theory of Allen and Feldman, in r²SCAN+rVV10 without spin, by our plane-wave PAW DFT code. That relaxed the cell's atoms again at its volume, to 0.003 eV/Å, and found its force constants by perturbation theory, at 500 eV and Γ. They were interpolated to 4×4×4 wavevectors, with the long-ranged forces of the Born charges. A mode's diffusivity sums its couplings to the others by the heat flux, and we gave that sum's delta function a Gaussian's standard deviation of 1.2 meV, which is four spacings of the lower half of the modes. The modes have Bose–Einstein statistics, and the structure is frozen at every temperature. Anharmonicity, the long free paths of sound waves, any electrons' heat and a film's interfaces are left out.", "known_error": "It usually reads low, and it failed its check on films. For about 55 bulk oxide glasses at room temperature, it gave a median 0.8 of the measured value, and 0.65 to 1.1 for eight in ten. About a quarter of those were measured as diffusivities, which we multiplied by our own heat capacities. For 19 oxide and nitride films the median was 0.8 too, but that range was 0.5 to 1.6, and it predicted the changes between one laboratory's films no better than assuming none. In–Zn and In–Ga–Zn oxides read 0.45 to 0.75, and no oxide of Hf or Zr could be checked. Other temperatures are nearly unchecked, and the cold values can be much lower still, as Si₃N₄'s was at 100 K.", "at_300_k_w_per_m_k": 0.801, "along_x_y_and_z_at_300_k_w_per_m_k": [0.811, 0.802, 0.791], "by_temperature_w_per_m_k": {"100 K": 0.415, "150 K": 0.564, "200 K": 0.671, "250 K": 0.747, "300 K": 0.801, "400 K": 0.87, "500 K": 0.908, "600 K": 0.931}}, "dielectric_response": {"method": "Perturbation theory in r²SCAN+rVV10 by our DFT code, on a shifted 2×2×2 mesh, with the ions' part from the harmonic modes at Γ. One soft mode can dominate that part in a cell.", "known_error": "These weren't themselves checked against measurements. In 356 oxide cells both constants were a median 2% above those of a method in VASP, whose static constant erred by about 25% against measured oxides. That one was 1.6 to 1.8 times too high for five of nine films with much La or Zr, and only 0.4 to 0.6 of the four highest measured constants, those of Nb₂O₅, SrTa₂O₆, LaLuO₃ and a bismuth borate.", "electronic_dielectric_constant": 3.78, "static_dielectric_constant": 14.0, "mean_born_charges_e": {"Al": 2.8, "Ga": 2.94, "In": 3.25, "O": -2.02, "Sn": 4.01}}, "run_times": ["r²SCAN+rVV10 relaxation, perturbation theory with a field and Allen–Feldman sums in our DFT code (101 atoms): 598 s on 16 vCPUs (AMD EPYC)."]}